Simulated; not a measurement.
{"formula": "Y4ZnIn", "space_group": "P4/mmm", "property": "magnetic moments under pressure", "method": {"name": "r²SCAN, from cells of slightly less and more volume with the shape and atoms relaxed, at 0 K", "program": "dft", "known_error": "In our tests of r²SCAN on three strongly magnetic metals, the net moment's fall with pressure was within 12% of the measured one in two of them, but three times too small in YFe₂, and in 29 crystals whose d ln m/d ln V was 1 or more, another meta-GGA found no magnetic order in half, and typically differed by a factor of two in the rest."}, "notes": ["The remaining notes are on the crystal's structure and ground state.", "r²SCAN can give a metal moments that are too large, or that the real one lacks, and can choose the wrong order."], "structure": {"cell": {"a": 3.666, "c": 12.418}, "sites": [["Y", "2g", 0, 0, 0.3412], ["Y", "2h", 0.5, 0.5, 0.1399], ["Zn", "1a", 0, 0, 0], ["In", "1d", 0.5, 0.5, 0.5]], "relaxed_in": "r²SCAN", "starting_structure": "a calculated one from the Alexandria database"}, "values": {"log_moment_slope_with_log_volume": -0.1, "hydrostatic_bulk_modulus_GPa": 52.6}, "ground_state": {"method": "r²SCAN", "program": "dft", "energy_above_hull_meV_per_atom": 53, "magnetic_order": "antiferromagnetic"}, "notes_on_the_results": {"notes": ["With 2% less and more volume (steps of 0.02 in ln V), and the shape and atoms relaxed, in the same magnetic order, the pressure changes by +1.08 and −1.02 GPa, which is a bulk modulus of 52.6 GPa. Each 1% of volume changes a by 0.31% and c by 0.38%.", "The integral of the spin density's size, which is 0.46 μB per atom, changes by +0.21% when squeezed and by −0.19% when stretched, so d ln m/d ln V is −0.10."]}, "run_times": {"this_property": ["r²SCAN relaxation in a fixed cell, 7 runs (6 atoms, 512 k-points, spin-polarised): from 19 s (1 step) to 52 s (3 steps) on 16 vCPUs, summing to 3.2 min."]}}